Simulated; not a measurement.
{"formula": "MnSn2", "space_group": "I4/mcm", "property": "pair of antisites", "of": {"defect": "Mn and Sn on each other's sites", "charge": 0}, "method": {"name": "r²SCAN supercell, relaxed in a fixed cell", "program": "dft", "known_error": "It wasn't checked against measurement; in our tests larger cells changed it by up to 0.52 eV, and may change it by more where the two atoms aren't neighbours or leave their sites."}, "notes": ["Two nearby atoms of unlike elements, from among Mn and Sn, were exchanged in an antiferromagnetic supercell of 48 atoms that repeats every 9.5 Å, and all atoms were relaxed in the fixed cell.", "The values leave out spin–orbit coupling.", "The remaining notes are on the crystal's structure and ground state.", "r²SCAN puts grey tin, the reference for Sn, about 0.1 eV per atom too far below white tin, the metal (against the real difference in Mehl et al., arXiv:2010.07168). So a metal's formation energy can be about 0.1 eV too high for each Sn atom, as our fit to measured intermetallics also finds, with a wide scatter. That changes its energy above the hull only where elemental Sn is a competing phase.", "r²SCAN can give a metal moments that are too large, or that the real one lacks, and can choose the wrong order.", "r²SCAN's large moments on Mn made several metals' volumes over 5% too large in our tests."], "caution": "The crystal's structure or ground state is in some doubt; see the notes after the results.", "structure": {"cell": {"a": 6.733, "c": 5.577}, "sites": [["Mn", "4a", 0, 0, 0.25], ["Sn", "8h", 0.1656, 0.6656, 0]], "relaxed_in": "r²SCAN", "starting_structure": "a measured one from the Crystallography Open Database"}, "values": {"energy_to_exchange_two_nearby_atoms_eV": 1.66}, "ground_state": {"method": "r²SCAN", "program": "dft", "energy_above_hull_meV_per_atom": 49, "magnetic_order": "antiferromagnetic"}, "notes_on_the_results": {"notes": ["The cheapest pair is Mn–Sn (2.87 Å), whose exchange takes 1.66 eV.", "The mean distance to the atoms that were nearest to each site goes from 2.86 to 3.00 Å with Sn on Mn's site (3 Mn and 7 Sn, which end at 2.72 to 3.14 Å) and from 2.92 to 2.90 Å with Mn on Sn's site (2 Sn and 3 Mn, which end at 2.73 to 3.01 Å).", "The exchanged atoms' moments: Mn +4.3 μB, against +3.6 on its own site. Each is counted in a sphere whose size follows the atom's shortest bond, so part of a change can come from that. It has a net moment of 0.85 μB.", "A learned potential (PET-OMat) gave DFT its first guesses, and found no other low minimum by pushing the atoms around this pair, leaving aside any in which it goes back. Also relaxed: Mn–Sn (2.88 Å), 0.16 eV higher.", "The remaining notes are on the crystal's structure and ground state.", "Its volume ends 6% larger than in the measured structure from which it began, which is beyond the usual error.", "In its magnetic order, a distortion shifts atoms by up to 0.03 Å, which is averaged out in the structure that is given."]}, "run_times": {"this_property": ["The learned potential PET-OMat, relaxations of a supercell with an antisite pair (48 atoms, 2 defect positions): 23 s on 16 vCPUs (Intel Xeon).", "r²SCAN relaxation in a fixed cell, 3 runs (48 atoms, 3×3×3 k-mesh, spin-polarised): from 3.1 min to 4.1 min (both of those: 5 steps) on 16 vCPUs (AMD EPYC), summing to 11 min.", "r²SCAN single point, 7 runs (spin-polarised): from 11 s (24 atoms, 54 k-points) to 7.2 min (48 atoms, 150 k-points) on 16 vCPUs (AMD EPYC), summing to 24 min.", "Together these used 9.6 vCPU-hours.", "Its runs, timed or not, include those on the perfect crystal."]}}